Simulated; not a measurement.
{"formula": "CsZnBe3F9", "space_group": "P-6c2", "property": "band gap", "method": {"name": "HSE06, without phonons or spin–orbit coupling, but for the values that name the coupling", "program": "dft"}, "values": {"band_gap_eV": 8.92, "gap_type": "direct", "valence_top_at": "Γ", "conduction_bottom_at": "Γ", "least_direct_gap_eV": 8.92, "band_gap_with_spin_orbit_eV": 8.91}, "structure": {"cell": {"a": 6.805, "c": 9.757}, "sites": [["Cs", "2a", 0, 0, 0], ["Zn", "2c", "1/3", "2/3", 0], ["Be", "6k", 0.467, 0.0566, 0.25], ["F", "6k", 0.4267, 0.2683, 0.25], ["F", "12l", 0.0808, 0.4372, 0.1206]], "relaxed_in": "r²SCAN", "starting_structure": "a guess, made by putting other elements into another crystal's structure, and relaxing or resizing it with learned potentials"}, "ground_state": {"method": "r²SCAN", "program": "dft", "energy_above_hull_meV_per_atom": 0, "band_gap_eV": 7.17, "magnetic_order": "none"}, "notes_on_the_results": {"notes": ["The gap with spin–orbit coupling is HSE06's, less the 0.01 eV that the coupling takes from the gap in r²SCAN on this structure."], "on_the_method": {"known_error": "In our tests on 19 halides to which it gave over 6 eV, HSE06 was 2 eV narrower than the measured gap on average."}}, "run_times": {"this_property": ["HSE06 single point with band energies (28 atoms, 18 k-points, bands at 2 k-points): 19 s on 16 vCPUs (AMD EPYC).", "r²SCAN+SOC single point with band energies (28 atoms, 48 k-points, with a search for the band edges over many further k-points): 39 s on 16 vCPUs (AMD EPYC).", "Together these used 15 vCPU-minutes.", "Of these, the runs added for a study of the band edges with spin–orbit coupling (methods run: r²SCAN+SOC) used 10 vCPU-minutes.", "A calculation may also rest on runs that weren't added for it."]}}